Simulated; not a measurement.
{"formula": "AsPO4", "space_group": "P2_1/m", "property": "point defect", "of": {"defect": "O vacancy", "site": ["O", "4f", 0.1958, 0.5627, 0.2279]}, "method": {"name": "HSE06 supercell at one k-point, with the atoms held where r²SCAN+rVV10 left them after a search in PBEsol, and corrected for its size", "program": "VASP 6.6.1, with our DFT code for the band gap and the permittivities, and pydefect 0.10.1 for the correction", "known_error": "Seven anion vacancies' levels were 0.5 eV from measured ones on average."}, "notes": ["Only the nearest neighbours are listed, so longer bonds may be left out.", "The remaining notes are on the crystal's structure and ground state.", "The gap in r²SCAN+rVV10 is typically 20 to 30% too narrow, by our tests."], "caution": "Some of these results are doubtful; see the notes after them.", "values": {"host_band_gap_eV": 6.14, "stable_charges": [2, 0], "further_charges_may_be_stable": true, "transition_levels": [{"charges": "+2/0", "above_valence_band_eV": 3.19, "below_conduction_band_eV": 2.94}]}, "structure": {"cell": {"a": 4.553, "b": 6.55, "c": 5.065, "beta": 92.39}, "sites": [["As", "2e", 0.2092, 0.25, 0.2105], ["P", "2e", 0.717, 0.25, 0.6139], ["O", "2e", 0.3774, 0.25, 0.5465], ["O", "2e", 0.8421, 0.25, 0.3291], ["O", "4f", 0.1958, 0.5627, 0.2279]], "relaxed_in": "r²SCAN+rVV10", "starting_structure": "a calculated one from the Open Quantum Materials Database"}, "ground_state": {"method": "r²SCAN+rVV10", "program": "our DFT code", "energy_above_hull_meV_per_atom": 23, "magnetic_order": "none"}, "notes_on_the_results": {"notes": ["By its imaginary polar vibration the perfect crystal would distort at 0 K, and these numbers are for the undistorted form.", "Charges from +2 to −4 were calculated, in a supercell of 72 atoms whose images lie 9.5 Å apart. There, at one mean-value k-point, away from Γ, VASP relaxed 17 defect structures with PBEsol, and then, with r²SCAN+rVV10, the best at each charge that the defect held. A relaxation stops, often at its first step in the second functional, once it is predicted to gain under 4 meV more in the first or 8 meV in the second, and that gain is counted. One that runs out of steps may have up to 50 meV left. The size correction (after Kumagai and Oba) uses a static permittivity taken as 5 to over 200 by axis. In our DFT code's perturbation theory with r²SCAN a polar vibration is imaginary, at 76i cm⁻¹, so the crystal has no static permittivity of its own, and that vibration is taken as real and very soft. Of three sites it is on the one that is lowest at a charge of +2, by 0.67 and 3.01 eV in PBEsol. Its other charges were started only there, and on another site its levels may differ.", "VASP then ran HSE06 on seven of the defect's structures and on the perfect cell, with the atoms held. Those are the states that were stable in r²SCAN or might become so, and the hybrid hasn't tested any other charge. The valence-band top is the perfect cell's highest level, moved by r²SCAN's step from its k-point to the true top, and the gap of 6.1 eV is HSE06's by our DFT code.", "The study in r²SCAN has these doubts. A charge more negative than −2 would be unusual for this defect, and isn't counted. Whether a charge more negative than 0 is stable isn't known, since that turns on an energy that this method can't give. The hybrid ran only on its structures, so a level beside a charge of −4 isn't settled here either.", "As the Fermi level rises through the gap, the defect's charge seems to go from +2 to 0, then −4. (+2/0) lies 3.19 eV above the valence-band top and 2.94 eV below the conduction-band bottom. It takes more than one electron at once (negative U), and there the charge +1 lies 0.91 eV higher. (0/−4) isn't settled, and came out 3.44 eV above the valence-band top and 2.70 eV below the conduction-band bottom. It takes more than one electron at once (negative U), and there the charge −1 lies 0.87 eV higher, −2 lies 0.26 eV higher and −3 lies 0.41 eV higher.", "Counting from the valence-band top, the study from r²SCAN+rVV10's energies, in the same gap, has (+2/0) at 3.07 eV; (0/−4) at 3.31 eV. Not all of that study's levels are settled.", "At a charge of +2, its nearest P (at first 1.51 Å away) moves about 0.9 Å outwards. At a charge of 0, its nearest P (at first 1.51 Å away) moves about 0.2 Å inwards. At a charge of −4, one As atom nearby moves 1.3 Å towards the site, and then has 1 P at 2.19 Å and 1 As at 2.33 Å, while one other As atom moves 0.9 Å towards the site.", "At a charge of 0 at least one starting structure didn't settle, or rearranged the whole cell, and is left out. At a charge of −4 the defect has more electrons than its kind usually holds. The extra electrons may be trapped on the host's atoms beside it, and no run shows whether they would be lower if trapped far away.", "HSE06 often makes so wide a gap too narrow, by a few tenths of an eV or, in the widest, by over 2 eV, so levels may lie further from one edge or both than is given, and one just inside the true gap may be missed.", "The remaining notes are on the crystal's structure and ground state.", "The crystal lies 23 meV per atom above another structure of this formula, a measured one (COD 9009805) in space group Pnma."]}, "run_times": {"this_property": ["Our DFT code, r²SCAN single point, 2 runs (12 atoms): 8 s (60 k-points) and 16 s (240 k-points) on 4 vCPUs (AMD EPYC).", "Our DFT code, r²SCAN single point with band energies (12 atoms, 60 k-points, bands at 132 k-points): 7 s on 16 vCPUs (AMD EPYC).", "Our DFT code, r²SCAN single point with band energies, 2 runs (12 atoms, 60 k-points): 9 s (bands at 18 k-points) and 11 s (bands at 19 k-points) on 4 vCPUs (AMD EPYC).", "Our DFT code, HSE06 single point with band energies (12 atoms, 45 k-points, bands at 10 k-points): 94 s on 16 vCPUs (Intel Xeon).", "Our DFT code, r²SCAN single point with band energies (12 atoms, 126 k-points, bands at 4 k-points): 7 s on 4 vCPUs (AMD EPYC).", "Our DFT code, r²SCAN DFPT Γ-point phonons, permittivity and Born charges with their ground state (12 atoms, 60 k-points, further k-points of its own for the field's response): 19 s on 16 vCPUs (AMD EPYC).", "pydefect, finite-size charge corrections, 26 runs: 4 to 6 s each on 4 vCPUs, summing to 2.2 min.", "Its runs, timed or not, include those on the perfect crystal, and the semilocal search for the defect's structures."]}}